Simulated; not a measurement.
{"formula": "La12YMg3", "space_group": "P4/mmm", "property": "orbital make-up of the electronic states", "method": {"name": "r²SCAN, with Löwdin's projections of the states", "program": "our DFT code", "known_error": "In our tests on 61 crystals, our DFT code and VASP agreed within 0.05 eV on a centre and 1 point on a share nine times in ten, but another choice of orbitals often changes a share by 10 to 60% of itself, and typically moves a centre by 0.1 eV, or by 0.3 for an early metal's d and 0.7 for a metal's p."}, "notes": ["Our DFT code projects the states on free atoms' orbitals, made orthogonal by Löwdin's method, and our own script averages over energy, so counts and shares are approximate.", "The remaining notes are on the crystal's structure and ground state.", "r²SCAN can give a metal moments that are too large, or that the real one lacks, and can choose the wrong order."], "caution": "Some of these results are doubtful; see the notes after them.", "values": {"filled_shells": null, "shares_at_the_fermi_level_percent": null}, "structure": {"cell": {"a": 5.196, "c": 20.764}, "sites": [["La", "1a", 0, 0, 0], ["La", "1b", 0, 0, 0.5], ["La", "2g", 0, 0, 0.2554], ["La", "4i", 0, 0.5, 0.1291], ["La", "4i", 0, 0.5, 0.3771], ["Y", "1c", 0.5, 0.5, 0], ["Mg", "1d", 0.5, 0.5, 0.5], ["Mg", "2h", 0.5, 0.5, 0.2544]], "relaxed_in": "r²SCAN", "starting_structure": "a calculated one from the Alexandria database"}, "ground_state": {"method": "r²SCAN", "program": "our DFT code", "energy_above_hull_meV_per_atom": 33, "magnetic_order": "antiferromagnetic"}, "notes_on_the_results": {"notes": ["A run for this analysis departs from the ground state's: a moment differs by 0.28 μB. So one of the two isn't converged, or they are in different states. For that reason its figures, which follow, don't count as the crystal's values. Filled states per atom, of the shells that this analysis covers, with their centre, and in brackets their mean energies around the 10% and the 90% mark: La 5d, 2.5 electrons at −0.83 eV (−2.10 to −0.18); La 4f, 0.1 electrons at −0.55 eV (−1.51 to −0.10); Y 4d, 1.7 electrons at −0.76 eV (−1.40 to −0.18). Energies are from the Fermi level, and states are counted down to −12 eV, or −17 for La 5d and Y 4d. A shell may have gaps between its marks, and a little weight in a distant band can pull either one far out. The d shells of La and Y are wide enough to take in part of their neighbours' states, so their counts can be too high. The f shell of La is empty in the free atom, so what is counted in it is mixed in from other states, and depends much on the projection.", "A run for this analysis departs from the ground state's: a moment differs by 0.28 μB. So one of the two isn't converged, or they are in different states. For that reason its figures, which follow, don't count as the crystal's values. States at the Fermi level, per eV and per atom of each element: La 5d 1.037, La 4f 0.090 and Y 4d 0.724. So the states there are 77% La 5d, 7% La 4f, 4% Y 4d and 12% in other orbitals. The d shells of La and Y are wide enough to take in part of their neighbours' states, so their shares can be too high. The f shell of La is empty in the free atom, so its share depends much on the projection. All the states, of both spins, per eV and atom: 1.007 at the Fermi level. Below it they average 1.338 over 0.3 eV and 1.370 over 1.5 eV, and above it 1.457 and 1.619. Within 1.5 eV of the Fermi level, and averaged over about 0.1 eV, that density is highest (2.12) at +1.15 eV. It is lowest (0.80) at the lower end of that range."]}, "run_times": {"this_property": ["Our DFT code, r²SCAN single point with density of states, 2 runs (32 atoms, 5×5×5 k-mesh, 9×9×9 k-mesh for the density of states, spin-polarised): 11 to 12 min each on 16 vCPUs (AMD EPYC).", "Our DFT code, r²SCAN single point with density of states, 2 runs (32 atoms, 8×8×8 k-mesh, 9×9×9 k-mesh for the density of states, spin-polarised): 14 to 16 min each on 32 vCPUs.", "Together these used 22 vCPU-hours."]}}